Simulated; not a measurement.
{"material": "amorphous Si₈₄Mg₁₀P₆ oxide", "nominal_atomic_percent": {"Mg": 3.41, "O": 65.87, "P": 2.05, "Si": 28.67}, "how_its_cells_were_made": "The learned potential PET-MAD-S 1.6 cooled 6 melts of about 100 atoms (starting temperature 4100 to 4500 K) at 90 to 99 K/ps, with its pressure corrected to DFT's, to 45% of their starting temperature, and then to 300 K in a few ps. VASP, in r²SCAN+rVV10 without spin, then relaxed each glass's atoms and volume at 0 K. Springs kept the hot anions from pairing. So fast a quench leaves more disorder than a real glass has, and the composition may really crystallise or unmix.", "cell": "Number 3 of 6. One cell's values scatter about the glass's.", "atoms_in_the_cell": {"Mg": 3, "O": 66, "P": 2, "Si": 29}, "structure": {"method": "A learned potential's quench, last relaxed in r²SCAN+rVV10 by our DFT code.", "cubic_cell_side_angstrom": 11.247, "positions_angstrom": {"Mg": [[0.42, 5.38, 2.57], [2.78, 10.67, 7.56], [1.62, 7.2, 5.24]], "O": [[6.28, 8.69, 4.28], [4.27, 4.42, 2.66], [7.18, 0.12, 1.44], [6.2, 1.96, 11.08], [8.79, 6.05, 0.89], [9.3, 10.19, 0.32], [3.65, 2.51, 10.63], [10.42, 1.95, 0.7], [10.84, 8.5, 1.47], [2.18, 4.68, 10.81], [3.79, 8.49, 4.89], [2.31, 9.74, 9.18], [5.42, 4.52, 10.76], [9.58, 0.17, 2.55], [1.1, 5.43, 6.13], [1.05, 2.39, 10.21], [5.67, 6.72, 9.25], [8.24, 9.26, 2.64], [2.88, 0.29, 1.71], [3.76, 6.55, 11.14], [10.73, 4.14, 7.78], [2.89, 3.37, 5.79], [2.32, 8.25, 6.73], [6.79, 4.66, 2.07], [10.24, 4.34, 1.73], [10.61, 8.76, 9.87], [8.1, 3.77, 8.36], [0.92, 10.09, 11.24], [9.67, 6.38, 9.96], [2.55, 0.75, 6.26], [0.36, 6.05, 0.55], [5.52, 2.8, 8.82], [9.7, 6.05, 6.28], [6.12, 3.66, 4.43], [5.84, 4.88, 7.38], [4.61, 7.04, 2.95], [4.52, 9.65, 2.59], [8.68, 8.14, 5.1], [6.74, 2.48, 6.68], [7.59, 6.83, 3.03], [0.71, 0.91, 2.98], [4.89, 1.47, 5.27], [1.99, 2.72, 1.41], [9.38, 2.54, 6.35], [7.63, 1.45, 4.6], [5.72, 2.24, 2.32], [11.22, 9.73, 3.82], [4.58, 7.11, 6.84], [0.19, 6.75, 8.12], [9.71, 2.64, 3.56], [9.29, 8.11, 7.8], [0.51, 7.2, 3.62], [10.18, 0.55, 5.01], [8.15, 2.57, 1.48], [2.34, 6.05, 1.9], [1.73, 7.75, 10.71], [1.03, 4.06, 3.86], [2.91, 5.76, 4.48], [6.3, 6.75, 0.58], [2.95, 1.87, 3.76], [10.19, 4.08, 10.48], [7.17, 7.01, 6.93], [4.4, 9.63, 7.11], [2.03, 9.03, 2.43], [3.34, 9.52, 0.21], [9.96, 2.01, 9.07]], "P": [[3.81, 8.41, 6.48], [2.09, 9.24, 10.56]], "Si": [[5.74, 3.77, 2.87], [11.03, 5.55, 7.11], [8.54, 10.54, 1.72], [10.79, 0.02, 3.62], [10.69, 2.56, 10.45], [5.17, 2.97, 10.37], [9.51, 3.07, 7.89], [10.11, 5.46, 0.09], [2.11, 1.5, 2.47], [7.38, 6.09, 1.61], [9.68, 2.84, 1.92], [2.22, 3.09, 11.09], [6.84, 1.69, 1.27], [6.57, 3.52, 7.85], [6.31, 2.21, 5.18], [7.75, 8.24, 3.77], [10.23, 7.48, 8.98], [8.7, 7.33, 6.51], [2.11, 6.19, 0.21], [5.86, 6.45, 7.67], [4.84, 8.48, 3.64], [1.96, 4.45, 5.05], [9.2, 1.85, 4.9], [3.28, 1.8, 5.34], [3.55, 5.82, 2.96], [10.67, 9.36, 0.1], [5.25, 6.15, 10.74], [0.5, 8.58, 2.81], [3.17, 9.98, 1.78]]}}, "density": {"method": "The volume that VASP's r²SCAN+rVV10 gave after the learned potential's quench.", "known_error": "It was 4% from the measured density (root mean square) in 45 oxide glasses and dense films.", "g_per_cm3": 2.34}, "thermal_conductivity": {"method": "Calculated by the harmonic theory of Allen and Feldman, in r²SCAN+rVV10 without spin, by our plane-wave PAW DFT code. That relaxed the cell's atoms again at its volume, to 0.003 eV/Å, and found its force constants by perturbation theory, at 500 eV and Γ. They were interpolated to 4×4×4 wavevectors, with the long-ranged forces of the Born charges. A mode's diffusivity sums its couplings to the others by the heat flux, and we gave that sum's delta function a Gaussian's standard deviation of 1.5 meV, which is four spacings of the lower half of the modes. The modes have Bose–Einstein statistics, and the structure is frozen at every temperature. Anharmonicity, the long free paths of sound waves, any electrons' heat and a film's interfaces are left out.", "known_error": "It usually reads low, and it failed its check on films. For about 55 bulk oxide glasses at room temperature, it gave a median 0.8 of the measured value, and 0.65 to 1.1 for eight in ten. About a quarter of those were measured as diffusivities, which we multiplied by our own heat capacities. For 19 oxide and nitride films the median was 0.8 too, but that range was 0.5 to 1.6, and it predicted the changes between one laboratory's films no better than assuming none. In–Zn and In–Ga–Zn oxides read 0.45 to 0.75, and no oxide of Hf or Zr could be checked. Other temperatures are nearly unchecked, and the cold values can be much lower still, as Si₃N₄'s was at 100 K.", "at_300_k_w_per_m_k": 0.924, "along_x_y_and_z_at_300_k_w_per_m_k": [0.97, 0.763, 1.04], "by_temperature_w_per_m_k": {"100 K": 0.447, "150 K": 0.629, "200 K": 0.759, "250 K": 0.853, "300 K": 0.924, "400 K": 1.02, "500 K": 1.08, "600 K": 1.12}}, "dielectric_response": {"method": "Perturbation theory in r²SCAN+rVV10 by our DFT code, on a shifted 2×2×2 mesh, with the ions' part from the harmonic modes at Γ. One soft mode can dominate that part in a cell.", "known_error": "These weren't themselves checked against measurements. In 356 oxide cells both constants were a median 2% above those of a method in VASP, whose static constant erred by about 25% against measured oxides. That one was 1.6 to 1.8 times too high for five of nine films with much La or Zr, and only 0.4 to 0.6 of the four highest measured constants, those of Nb₂O₅, SrTa₂O₆, LaLuO₃ and a bismuth borate.", "electronic_dielectric_constant": 2.21, "static_dielectric_constant": 4.59, "mean_born_charges_e": {"Mg": 2.0, "O": -1.61, "P": 3.34, "Si": 3.23}}, "run_times": ["r²SCAN+rVV10 relaxation, perturbation theory with a field and Allen–Feldman sums in our DFT code (100 atoms): 447 s on 16 vCPUs (AMD EPYC)."]}